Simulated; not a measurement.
{"formula": "CaAl2Si2O7(OH)2·H2O", "space_group": "Cmcm", "property": "relaxed structure and ground state", "method": {"name": "r²SCAN+D3", "program": "dft", "in_general": "The crystal is relaxed with density functional theory in a plane-wave PAW code, using r²SCAN+D3, with spin. That is r²SCAN, a meta-GGA functional, with the D3(BJ) correction for dispersion forces. DFT starts from a learned potential's guess (PET-MAD or PET-OMat) where that lies near the starting structure, and from the starting structure too where the guess goes far. A few collinear magnetic orders are tried wherever a moment survives, and the relaxation keeps the starting symmetry unless such an order lowers it. All this is at 0 K, for perfectly ordered crystals, without zero-point energy, spin–orbit coupling or a Hubbard U. D3 adds an attraction between pairs of atoms, whose strength goes by their elements and their numbers of neighbours. It is used with Becke–Johnson damping and without its three-body term. D4 has one, but its pair terms differ too, since they depend on charges and have other fitted numbers. In the binding between layers, chains or molecules, that difference outweighed the triples in about half of 38 crystals that we compared. For some elements the pairs' strength can change abruptly with the number of neighbours, which put steps of up to 75 meV per atom in the energies of their measured crystals as we scaled the cells. Such steps turned up with Cr, Mn, Fe, Co, Ni, Ge, Mo, Tc, Ru, Pd, In, Sn, W, Re, Tl and Pb, though seldom with some of them."}, "values": {"volume_Å3_per_atom": 8.79, "density_g_per_cm3": 3.13, "formation_energy_eV_per_atom": -2.602, "band_gap_eV": 6.15, "least_direct_gap_eV": 6.15, "magnetic_order": "none"}, "structure": {"cell": {"a": 5.799, "b": 8.791, "c": 13.101}, "sites": [["Ca", "4c", 0, 0.1659, 0.25], ["Al", "8d", 0.25, 0.25, 0], ["H", "8f", 0, 0.0338, 0.5648], ["H", "8f", 0, 0.1651, 0.688], ["Si", "8f", 0, 0.4826, 0.6328], ["O", "4c", 0, 0.4493, 0.25], ["O", "4c", 0, 0.8956, 0.25], ["O", "8f", 0, 0.142, 0.5522], ["O", "8f", 0, 0.3603, 0.0647], ["O", "16h", 0.23, 0.3817, 0.6156]], "relaxed_in": "r²SCAN+D3", "starting_structure": "a measured one from the Crystallography Open Database", "before_relaxation": {"space_group": "Cmcm", "cell": {"a": 5.85, "b": 8.79, "c": 13.122}, "sites": [["Ca", "4c", 0, 0.1667, 0.25], ["Al", "8d", 0.25, 0.25, 0], ["H", "8f", 0, 0.0383, 0.561], ["H", "8f", 0, 0.1623, 0.6886], ["Si", "8f", 0, 0.4807, 0.6328], ["O", "4c", 0, 0.4504, 0.25], ["O", "4c", 0, 0.8899, 0.25], ["O", "8f", 0, 0.1382, 0.5477], ["O", "8f", 0, 0.3629, 0.0648], ["O", "16h", 0.2273, 0.3785, 0.617]]}}, "measured": ["Measured at 295 K: a = 5.850 Å, b = 8.790 Å and c = 13.122 Å (Kolesov et al., European Journal of Mineralogy, 2007; COD 9010839). The relaxed volume is 1.0% smaller. In the measured cell, the relaxed fractional coordinates put every atom within 0.07 Å of its measured place."], "notes_on_the_results": {"notes": ["Relaxed CaAl₂Si₂O₇(OH)₂·H₂O: space group Cmcm, 38 atoms in the primitive cell, 8.79 Å³ per atom, 3.13 g/cm³", "Neighbours: Ca has 8 O (6 at 2.38 to 2.49 and 2 at 2.97 Å) [4 more O at 3.47 to 3.53 Å]. Al has 6 O (2 at 1.86, 2 at 1.91 and 2 at 1.94 Å) [AlO₆ octahedron, angles 80 to 100°]. H1 has 1 O at 0.97 Å, and faces 2 O at 2.16 Å (O–H···O 131°). H2 has 1 O at 0.97 Å, and faces 1 O at 1.79 Å (O–H···O 140°). Si has 4 O (2 at 1.62, 1 at 1.64 and 1 at 1.65 Å) [SiO₄ tetrahedron, angles 102 to 113°]. O1 has 2 Si at 1.65 Å (137° apart) and 1 Ca at 2.49 Å. O2 has 2 H at 0.97 Å (113° apart) and 1 Ca at 2.38 Å. O3 has 1 H at 0.97 Å and 2 Al at 1.86 Å (Al–O–Al 102°). O4 has 1 Si at 1.64 Å, 2 Al at 1.94 Å and 1 Ca at 2.97 Å. O5 has 1 Si at 1.62 Å, 1 Al at 1.91 Å (Si–O–Al 120°) and 1 Ca at 2.39 Å. The shortest Al–Al distance is 2.90 Å, Al–Si 3.05 Å, Si–Si 3.07 Å, Ca–Si 3.45 Å and Ca–Al 3.66 Å.", "Formation energy: −2.602 eV per atom, from fcc Ca (space group Fm-3m), fcc Al (space group Fm-3m), H₂ molecules, Si (space group Fd-3m) and O₂ molecules.", "Magnetism: no moments survive from a start with parallel spins.", "Band gap (r²SCAN+D3): 6.15 eV, direct, at Γ."]}, "run_times": {"this_calculation": ["The learned potential PET-MAD, first guess at the structure, which DFT may not use (38 atoms): 12 s on 4 vCPUs (Intel Xeon).", "r²SCAN+D3 single point (38 atoms, 30 k-points, spin-polarised): 21 s on 4 vCPUs (AMD EPYC).", "r²SCAN+D3 single point (38 atoms, 147 k-points): 8 s on 16 vCPUs (AMD EPYC).", "r²SCAN+D3 relaxation (38 atoms, 30 k-points, 6 steps): 12 s on 16 vCPUs (AMD EPYC).", "r²SCAN+D3 single point with band energies (38 atoms, 30 k-points, bands at 58 k-points): 39 s on 16 vCPUs (AMD EPYC).", "r²SCAN+D3 single point with band energies (38 atoms, 30 k-points, bands at 4 k-points): 10 s on 4 vCPUs (AMD EPYC).", "s-dftd3, D3 dispersion energies at several volumes (38 atoms): 1 s on 4 vCPUs (Intel Xeon).", "Together these used 19 vCPU-minutes."]}}